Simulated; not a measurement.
{"formula": "CsRb2K2ReO6", "space_group": "C2/m", "property": "orbital make-up of the electronic states", "method": {"name": "r²SCAN, with Löwdin's projections of the states", "program": "our DFT code", "known_error": "In our tests on 61 crystals, our DFT code and VASP agreed within 0.05 eV on a centre and 1 point on a share nine times in ten, but another choice of orbitals often changes a share by 10 to 60% of itself, and typically moves a centre by 0.1 eV, or by 0.3 for an early metal's d and 0.7 for a metal's p."}, "notes": ["Our DFT code projects the states on free atoms' orbitals, made orthogonal by Löwdin's method, and our own script averages over energy, so counts and shares are approximate.", "A shell's centre is the mean energy of the middle 80% of its filled states, over all its element's atoms, and its marks are the means around their 10% and 90% points. Its count includes its share of the bonds, so a formally empty shell has one too.", "What a shell has below the lowest energy that is counted, as in the 2s bands of N, O and F, is left out, so its count can be short.", "Energies are from the valence-band top, and states are counted down to −12 eV, or −17 for Cs 5p, Rb 4p and K 3p. A shell may have gaps between its marks, so its centre is a mean and needn't be a level. Weight in a distant band can pull a mark far out, and the centre too.", "The shares of the highest filled and the lowest empty state are means over any states that are degenerate with them. Those within 0.3 eV can differ, since a flatter band nearby can outweigh that state.", "The rest of the states lies in shells that aren't named, such as most elements' outer s, or in no orbital, as between the atoms. Most metals' empty p shells aren't projected on, so their neighbours' counts and shares take in part of that weight.", "The empty d shell of Cs isn't projected on, so the other atoms' shares take in part of that weight.", "These states are calculated without spin–orbit coupling, which would split Cs 5p, Rb 4p and Re 5d.", "The remaining notes are on the crystal's structure and ground state.", "The gap in r²SCAN is typically 20 to 30% too narrow, by our tests."], "structure": {"cell": {"a": 6.481, "b": 10.991, "c": 6.476, "beta": 107.17}, "sites": [["Cs", "2a", 0, 0, 0], ["Rb", "4g", 0, 0.3324, 0], ["K", "4h", 0, 0.1661, 0.5], ["Re", "2d", 0, 0.5, 0.5], ["O", "4i", 0.3188, 0, 0.684], ["O", "8j", 0.1747, 0.3777, 0.6736]], "relaxed_in": "r²SCAN", "starting_structure": "a calculated one from the Open Quantum Materials Database"}, "values": {"filled_shells": {"Cs 5p": {"electrons_per_atom": 5.9, "centre_eV": -7.84, "lower_mark_eV": -8.1, "upper_mark_eV": -6.9}, "Rb 4p": {"electrons_per_atom": 5.9, "centre_eV": -10.38, "lower_mark_eV": -10.8, "upper_mark_eV": -10.0}, "K 3p": {"electrons_per_atom": 6.0, "centre_eV": -12.18, "lower_mark_eV": -12.4, "upper_mark_eV": -12.0}, "Re 5d": {"electrons_per_atom": 3.8, "centre_eV": -4.17, "lower_mark_eV": -4.5, "upper_mark_eV": -3.8}, "O 2p": {"electrons_per_atom": 5.0, "centre_eV": -1.59, "lower_mark_eV": -4.3, "upper_mark_eV": -0.1}}, "shares_within_0.3_eV_of_the_valence_band_top_percent": {"O 2p": 97, "the rest": 3}, "shares_within_0.3_eV_of_the_conduction_band_bottom_percent": {"Re 5d": 49, "O 2p": 34, "the rest": 17}, "shares_of_the_highest_filled_state_percent": {"O 2p": 97, "the rest": 3}, "shares_of_the_lowest_empty_state_percent": {"Re 5d": 45, "O 2p": 27, "the rest": 28}}, "ground_state": {"method": "r²SCAN", "program": "our DFT code", "energy_above_hull_meV_per_atom": 9, "magnetic_order": "none"}, "notes_on_the_results": {"notes": ["The highest energy at which Cs 5p holds most of the states is −7.52 eV, and the next band begins 2.85 eV above that. The highest energy at which Rb 4p holds most of the states is −10.07 eV, and the next band begins 2.00 eV above that. The highest energy at which K 3p holds most of the states is −11.92 eV, and the next band begins 1.00 eV above that."]}, "run_times": {"this_property": ["Our DFT code, r²SCAN single point with density of states (12 atoms, 100 k-points, 1,089-point k-mesh for the density of states): 22 s on 16 vCPUs (AMD EPYC)."]}}